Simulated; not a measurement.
{"formula": "MoRu2", "space_group": "P6_3/mmc", "property": "electric field gradients and quadrupole couplings", "method": {"name": "r²SCAN", "program": "dft", "known_error": "In our tests on 74 crystals, 83 quadrupole couplings of various elements lay typically 10% from the measured ones, and within 25% four times in five, though small ones can be far off."}, "notes": ["The gradients are for atoms at rest. Vzz is the tensor's principal value of largest size. A coupling is the size of eQVzz/h, for the isotope's tabulated quadrupole moment Q (Stone, IAEA, INDC(NDS)-0833, 2021). A site's number counts its element's sites in the structure's order."], "caution": "Some of these results are doubtful; see the notes after them.", "structure": {"cell": {"a": 5.055, "c": 8.008}, "sites": [["Mo", "4f", "1/3", "2/3", -0.0814], ["Ru", "2a", 0, 0, 0], ["Ru", "6h", 0.1754, 0.3508, 0.25]], "relaxed_in": "r²SCAN", "starting_structure": "a guess, made by putting other elements into another crystal's structure, and relaxing or resizing it with learned potentials"}, "values": {"sites": {"Mo": {"Vzz_1e21_V_per_m2": -3.6, "asymmetry": 0.0, "Vzz_axis": "along c (towards a neighbouring Mo)", "isotope": "95Mo", "quadrupole_coupling_size_MHz": 1.91, "highest_NQR_line_MHz": 0.574}, "Ru1": {"Vzz_1e21_V_per_m2": -4.07, "asymmetry": 0.0, "isotope": "101Ru", "quadrupole_coupling_size_MHz": 45.3, "highest_NQR_line_MHz": 13.6}, "Ru2": {"Vzz_1e21_V_per_m2": -1.01, "asymmetry": 0.42, "isotope": "101Ru", "quadrupole_coupling_size_MHz": 11.2, "highest_NQR_line_MHz": 3.26}}}, "ground_state": {"method": "r²SCAN", "program": "dft", "energy_above_hull_meV_per_atom": 282, "magnetic_order": "none"}, "notes_on_the_results": {"notes": ["By Löwdin's projections, Mo's d orbitals hold 5.18 electrons, and dxy + dx²−y² − (dxz + dyz)/2 − dz² is −0.09, with z along the axis of Vzz. These counts move charge from anions to cations, so they compare only between sites with like neighbours, and to about 0.03 electron. A positive imbalance makes Vzz more positive, but uneven p orbitals, which aren't counted, often outweigh it.", "At Ru1 and Ru2, a coarser mesh of k-points may change the gradient by up to a quarter, or by 0.04 × 10²¹ V/m² where it is small.", "The remaining notes are on the crystal's structure and ground state.", "The crystal's relaxation moved far from the starting structure."]}, "run_times": {"this_property": ["r²SCAN single point with electric field gradients (12 atoms, 1,352 k-points): 7 s on 16 vCPUs (Intel Xeon).", "r²SCAN single point with electric field gradients (12 atoms, 600 k-points): 47 s on 4 vCPUs (Intel Xeon).", "r²SCAN single point (12 atoms, 600 k-points): 43 s on 4 vCPUs (Intel Xeon).", "Together these used 7.9 vCPU-minutes."]}}